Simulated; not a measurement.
{"formula": "Ti3Zn2Al", "space_group": "P4/mmm", "property": "orbital make-up of the electronic states", "method": {"name": "r²SCAN, with Löwdin's projections of the states", "program": "our DFT code", "known_error": "In our tests on 61 crystals, our DFT code and VASP agreed within 0.05 eV on a centre and 1 point on a share nine times in ten, but another choice of orbitals often changes a share by 10 to 60% of itself, and typically moves a centre by 0.1 eV, or by 0.3 for an early metal's d and 0.7 for a metal's p."}, "notes": ["Our DFT code projects the states on free atoms' orbitals, made orthogonal by Löwdin's method, and our own script averages over energy, so counts and shares are approximate.", "A shell's centre is the mean energy of the middle 80% of its filled states, over all its element's atoms, and its marks are the means around their 10% and 90% points. Its count includes its share of the bonds, so a formally empty shell has one too.", "In our tests against measurement (in arXiv:1505.05245 and arXiv:2007.11150), r²SCAN put the d states of Zn and Cd 1.6 to 3.2 eV too high.", "Energies are from the Fermi level, and states are counted down to −17 eV. A shell may have gaps between its marks, so its centre is a mean and needn't be a level. Weight in a distant band can pull a mark far out, and the centre too.", "Densities of states are of both spins, and are converged to about 5%, except beside narrow peaks and in dips. Those at the Fermi level are averaged over about 0.1 eV, so beside a steep edge they take in its tail.", "The rest of the states lies in shells that aren't named, such as most elements' outer s, or in no orbital, as between the atoms. Most metals' empty p shells aren't projected on, so their neighbours' counts and shares take in part of that weight.", "The remaining notes are on the crystal's structure and ground state.", "r²SCAN can give a metal moments that are too large, or that the real one lacks, and can choose the wrong order."], "caution": "The crystal's structure or ground state is in some doubt; see the notes after the results.", "values": {"filled_shells": {"Ti 3d": {"electrons_per_atom": 3.1, "centre_eV": -1.53, "lower_mark_eV": -4.1, "upper_mark_eV": -0.4}, "Zn 3d": {"electrons_per_atom": 9.9, "centre_eV": -7.26, "lower_mark_eV": -7.6, "upper_mark_eV": -6.9}, "Al 3p": {"electrons_per_atom": 2.5, "centre_eV": -3.15, "lower_mark_eV": -6.8, "upper_mark_eV": -1.1}}, "states_at_the_fermi_level_per_eV_per_atom": 0.4, "mean_states_per_eV_per_atom_in_ranges_from_the_fermi_level": {"−1.5 to 0 eV": 0.77, "−0.3 to 0 eV": 0.47, "0 to 0.3 eV": 0.5, "0 to 1.5 eV": 0.74}, "shares_at_the_fermi_level_percent": {"Ti 3d": 81, "Al 3p": 5, "Zn 3d": 1, "the rest": 13}, "states_at_the_fermi_level_per_eV_per_atom_of_its_element": {"Ti 3d": 0.65, "Zn 3d": 0.013, "Al 3p": 0.11}}, "structure": {"cell": {"a": 2.799, "c": 11.959}, "sites": [["Ti", "1a", 0, 0, 0], ["Ti", "2g", 0, 0, 0.3267], ["Zn", "2h", 0.5, 0.5, 0.1636], ["Al", "1d", 0.5, 0.5, 0.5]], "relaxed_in": "r²SCAN", "starting_structure": "a calculated one from the Open Quantum Materials Database"}, "ground_state": {"method": "r²SCAN", "program": "our DFT code", "energy_above_hull_meV_per_atom": 1, "magnetic_order": "antiferromagnetic", "kind_of_order_is_decided_in_this_method": false}, "notes_on_the_results": {"notes": ["Within 1.5 eV of the Fermi level the density of states, per eV and atom and averaged over about 0.1 eV, is highest (0.97) at −1.15 eV. It stays above half of that from −2.48 to −0.18 eV, which reaches beyond those 1.5 eV. Within 1.5 eV of the Fermi level it is lowest (0.39) at −0.05 eV.", "The remaining notes are on the crystal's structure and ground state.", "The magnetic order is undecided, since the lowest states are too close to rank with confidence.", "In its magnetic order, a distortion strains the crystal by up to 0.4% and shifts atoms by up to 0.02 Å, which is averaged out in the structure that is given."]}, "run_times": {"this_property": ["Our DFT code, r²SCAN single point with density of states (24 atoms, 156 k-points, 828-point k-mesh for the density of states, spin-polarised): 2.4 min on 16 vCPUs (AMD EPYC)."]}}